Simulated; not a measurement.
{"formula": "Ca2ZrSe4", "space_group": "Pbam", "property": "dielectric response", "method": {"name": "r²SCAN perturbation theory for the field, and r²SCAN+rVV10 finite displacements for the vibrations, at 0 K", "program": "dft", "known_error": "In our tests against measurements, in r²SCAN, electronic permittivities over 5, in transition metals' compounds, were typically 16% too high (12 crystals), and static ones over 40 were from 6 to 130% too high, the largest worst (8, mostly measured at room temperature)."}, "notes": ["In our tests on crystals that have gaps under 1.5 eV and no Pb or Bi, the electronic permittivity was up to 40% off.", "The indices and the reflectance, at normal incidence, hold well below the gap and above the vibrations, and the polarisability is by Clausius and Mossotti's relation. A single permittivity is a mean over directions, and the single index and the reflectance follow from the mean electronic permittivity. The principal indices are listed lowest first, and the birefringence is their spread.", "Tensors have x along a and y in the plane of a and b, and a Born tensor is that of the atom at its site's listed position, with a row for each direction of the field. An element's sites are numbered in the structure's order.", "The listed frequencies are harmonic, at Γ and transverse, with each degenerate set given once. Stability away from Γ wasn't calculated.", "The remaining notes are on the crystal's structure and ground state.", "The gap in r²SCAN+rVV10 is typically 20 to 30% too narrow, by our tests."], "caution": "Some of these results are doubtful; see the notes after them.", "values": {"static_permittivity": 55.0, "electronic_permittivity": 7.14, "ionic_permittivity": 47.9, "refractive_index": 2.67, "principal_refractive_indices": [2.547, 2.63, 2.831], "birefringence": 0.284, "reflectance_below_the_gap": 0.207, "electronic_polarisability_Å3_per_formula_unit": 28.9, "static_permittivity_tensor": [[15.0, 0, 0], [0, 17.2, 0], [0, 0, 133]], "electronic_permittivity_tensor": [[6.49, 0, 0], [0, 6.91, 0], [0, 0, 8.01]], "born_charges_e": [{"site": "Ca", "mean": 2.5, "tensor": [[2.94, 0.31, 0], [0.69, 2.43, 0], [0, 0, 2.15]]}, {"site": "Zr", "mean": 5.52, "tensor": [[3.65, -0.54, 0], [-0.46, 5.14, 0], [0, 0, 7.77]]}, {"site": "Se1", "mean": -2.79, "tensor": [[-2.66, -0.33, 0], [-0.44, -1.92, 0], [0, 0, -3.79]]}, {"site": "Se2", "mean": -2.47, "tensor": [[-2.1, 0.31, 0], [0.4, -3.08, 0], [0, 0, -2.24]]}], "infrared_active_frequencies_cm-1": [35, 57, 71, 87, 97, 104, 106, 132, 151, 178, 187, 188, 195, 211, 214, 249, 257], "permittivity_that_each_adds": [36.2, 0.04, 0.51, 0.07, 0.53, 0.19, 4.72, 1.27, 0.0, 0.18, 0.01, 1.92, 1.4, 0.16, 0.65, 0.0, 0.01], "other_optical_frequencies_cm-1": [27, 61, 67, 82, 92, 111, 131, 132, 133, 136, 140, 143, 161, 172, 172, 173, 186, 194, 202, 210, 215, 235], "highest_polar_longitudinal_frequency_cm-1": 270}, "structure": {"cell": {"a": 7.302, "b": 12.232, "c": 4.029}, "sites": [["Ca", "4g", 0.0992, 0.3171, 0], ["Zr", "2b", 0, 0, 0.5], ["Se", "4g", 0.2413, 0.046, 0], ["Se", "4h", 0.118, 0.794, 0.5]], "relaxed_in": "r²SCAN+rVV10", "starting_structure": "a calculated one from the Alexandria database"}, "ground_state": {"method": "r²SCAN+rVV10", "program": "dft", "energy_above_hull_meV_per_atom": 53, "magnetic_order": "none"}, "notes_on_the_results": {"notes": ["The least direct gap is only 1.11 eV in r²SCAN+rVV10, whose gaps are usually too narrow, so the electronic permittivity and the figures that grow with it may be too large. In our tests r²SCAN's ε∞ was 7% above measurement in GaAs, but 29% in Cu₂O, whose band edge has d states.", "Of the 47.9 that the ions add to the mean permittivity, 36.2 comes from the vibration at 35 cm⁻¹ (kinetic energy 72% Zr and 18% Se) and 4.72 from that at 106 cm⁻¹ (81% Se). The polar vibrations' mean frequency, weighted by what each adds and taken over inverse squares, is 39 cm⁻¹.", "The lowest optical vibration's kinetic energy is 85% Zr and 15% Se, and the highest one's 61% Ca and 32% Zr.", "The structure's symmetry forbids piezoelectricity."]}, "run_times": {"this_property": ["r²SCAN+rVV10 finite-difference Γ-point phonons with their ground state, 2 runs (14 atoms): 2.7 min (72 k-points) and 6.7 min (240 k-points) on 16 vCPUs (Intel Xeon).", "r²SCAN DFPT permittivity and Born charges with their ground state (14 atoms, 72 k-points, further k-points of its own for the field's response): 98 s on 16 vCPUs (AMD EPYC).", "Together these used 2.9 vCPU-hours."]}}